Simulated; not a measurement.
{"material": "amorphous Co₄₅B₃₅Fe₂₀", "nominal_atomic_percent": {"B": 35.0, "Co": 45.0, "Fe": 20.0}, "how_its_cells_were_made": "The learned potential PET-OMat-S 1.0 cooled 4 melts of about 100 atoms (starting temperature 2500 to 2800 K) at 70 to 77 K/ps, with its pressure corrected to DFT's, to 45% of their starting temperature, and then to 300 K in a few ps. VASP, in r²SCAN at one k-point, with collinear spin from a ferromagnetic start, then relaxed each glass's atoms and volume at 0 K. So fast a quench leaves more disorder than a real glass has, and the composition may really crystallise or unmix.", "cell": "Number 3 of 4. One cell's values scatter about the glass's.", "atoms_in_the_cell": {"B": 35, "Co": 45, "Fe": 20}, "structure": {"method": "A learned potential's quench, relaxed in r²SCAN by VASP.", "cubic_cell_side_angstrom": 9.677, "positions_angstrom": {"B": [[1.48, 0.93, 6.48], [5.61, 3.6, 6.03], [4.61, 6.65, 4.21], [4.64, 6.14, 8.84], [1.16, 7.85, 4.34], [8.67, 3.8, 3.12], [4.84, 5.9, 0.95], [7.86, 9.3, 3.03], [2.87, 8.63, 4.84], [4.97, 3.56, 3.23], [9.01, 0.69, 4.08], [9.01, 8.84, 7.31], [6.29, 9.64, 8.95], [6.04, 3.24, 7.79], [9.37, 7.58, 0.8], [2.96, 1.32, 4.13], [6.18, 9.4, 2.54], [2.26, 4.83, 4.51], [3.92, 2.04, 1.79], [8.0, 5.81, 8.32], [9.23, 9.26, 0.11], [1.68, 6.3, 3.51], [6.62, 6.08, 1.4], [2.66, 1.19, 7.76], [8.17, 5.25, 5.29], [4.67, 3.35, 8.79], [5.11, 8.74, 7.73], [0.78, 4.27, 9.23], [1.56, 5.74, 8.46], [8.0, 2.24, 0.78], [6.91, 7.79, 5.61], [3.36, 8.8, 1.02], [5.4, 0.46, 5.79], [8.76, 2.83, 7.03], [1.21, 6.46, 6.9]], "Co": [[1.15, 8.34, 6.32], [6.44, 7.72, 3.77], [3.37, 0.46, 6.0], [7.07, 3.93, 1.72], [8.43, 5.84, 0.57], [6.95, 2.06, 6.35], [2.02, 3.3, 1.17], [7.57, 7.81, 1.67], [1.43, 8.61, 0.62], [7.46, 0.38, 0.97], [3.1, 6.93, 0.25], [2.35, 4.84, 6.64], [2.5, 0.76, 2.14], [4.77, 4.93, 7.26], [8.17, 1.93, 2.79], [0.28, 7.28, 8.54], [4.8, 2.16, 4.83], [5.43, 7.84, 9.59], [4.47, 9.63, 3.74], [3.37, 2.0, 9.47], [1.19, 5.78, 0.92], [9.05, 3.43, 5.1], [6.17, 2.2, 9.61], [5.86, 1.83, 2.55], [1.03, 2.6, 7.9], [6.98, 9.27, 6.88], [2.83, 6.7, 5.1], [8.78, 8.44, 4.77], [3.57, 2.89, 7.02], [5.53, 5.45, 2.92], [9.41, 3.7, 1.26], [0.75, 2.17, 3.08], [7.33, 4.46, 6.88], [4.63, 3.79, 1.24], [6.91, 0.53, 4.5], [0.08, 7.07, 2.68], [0.88, 4.54, 3.1], [6.22, 5.88, 5.29], [2.99, 3.12, 3.28], [3.41, 9.22, 8.75], [9.67, 4.83, 7.36], [4.87, 8.11, 5.75], [0.97, 0.09, 8.26], [4.22, 4.59, 4.87], [1.3, 0.26, 4.45]], "Fe": [[0.08, 9.43, 2.31], [4.77, 7.7, 2.16], [7.74, 8.03, 8.95], [8.3, 3.59, 8.92], [5.03, 1.2, 7.76], [3.19, 5.47, 2.38], [6.8, 3.6, 4.24], [1.73, 2.8, 5.34], [6.24, 4.95, 9.29], [0.38, 5.95, 5.08], [7.98, 5.77, 3.3], [4.89, 0.37, 0.96], [8.44, 6.89, 6.59], [0.44, 1.53, 0.51], [9.17, 0.95, 6.14], [6.18, 6.85, 7.49], [3.1, 4.6, 9.11], [2.54, 8.07, 2.8], [3.32, 7.14, 7.48], [8.28, 1.1, 8.45]]}}, "density": {"method": "The volume that VASP's r²SCAN gave after the learned potential's quench.", "known_error": "Against 31 measured amorphous metals it was 3% high on average, and its root-mean-square error in a change was 9%.", "g_per_cm3": 7.6}}